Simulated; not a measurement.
{"formula": "Rb2U2PuTe6", "space_group": "C2/m", "property": "orbital make-up of the electronic states", "method": {"name": "r²SCAN+rVV10, with Löwdin's projections of the states", "program": "our DFT code", "known_error": "In our tests on 61 crystals, our DFT code and VASP agreed within 0.05 eV on a centre and 1 point on a share nine times in ten, but another choice of orbitals often changes a share by 10 to 60% of itself, and typically moves a centre by 0.1 eV, or by 0.3 for an early metal's d and 0.7 for a metal's p."}, "notes": ["Our DFT code projects the states on free atoms' orbitals, made orthogonal by Löwdin's method, and our own script averages over energy, so counts and shares are approximate.", "A shell's centre is the mean energy of the middle 80% of its filled states, over all its element's atoms, and its marks are the means around their 10% and 90% points. Its count includes its share of the bonds, so a formally empty shell has one too.", "Energies are from the valence-band top, and states are counted down to −12 eV, or −17 for Rb 4p, U 6d, Pu 6d, Te 5s and Te 5p. A shell may have gaps between its marks, so its centre is a mean and needn't be a level. Weight in a distant band can pull a mark far out, and the centre too.", "In reality the 5f states of U and Pu are much changed by spin–orbit coupling and by correlation, which are left out, so their figures are only a rough guide.", "The shares of the highest filled and the lowest empty state are means over any states that are degenerate with them. Those within 0.3 eV can differ, since a flatter band nearby can outweigh that state.", "The rest of the states lies in shells that aren't named, such as most elements' outer s, or in no orbital, as between the atoms. Most metals' empty p shells aren't projected on, so their neighbours' counts and shares take in part of that weight.", "The d shells of U and Pu are wide enough to take in part of the neighbours' states, so their weight in the filled states can be too high.", "These states are calculated without spin–orbit coupling, which would split Rb 4p and Te 5p.", "The remaining notes are on the crystal's structure and ground state.", "A partly filled 5f shell has several states in r²SCAN, and a calculation can end in one that is up to 0.1 eV per atom above the lowest, with another gap and another ranking of the magnetic orders.", "The ground state's moments on uranium and plutonium are the spins alone, without the orbital moments that spin–orbit coupling brings. The real moments on uranium and plutonium, and their order, may be quite different, or they may vanish.", "r²SCAN+rVV10 can choose the wrong magnetic order, or give one to a crystal that really has none."], "caution": "The crystal's structure or ground state is in some doubt; see the notes after the results.", "structure": {"cell": {"a": 7.878, "b": 13.459, "c": 8.931, "beta": 106.79}, "sites": [["Rb", "4g", 0, 0.1655, 0], ["U", "4h", 0, 0.3326, 0.5], ["Pu", "2c", 0, 0, 0.5], ["Te", "4i", 0.2731, 0, 0.2988], ["Te", "8j", 0.2353, 0.1677, 0.7036]], "relaxed_in": "r²SCAN+rVV10", "starting_structure": "a calculated one from the Alexandria database"}, "values": {"filled_shells": {"Rb 4p": {"electrons_per_atom": 6.0, "centre_eV": -11.77, "lower_mark_eV": -11.9, "upper_mark_eV": -11.4}, "U 6d": {"electrons_per_atom": 2.2, "centre_eV": null, "lower_mark_eV": null, "upper_mark_eV": -1.8}, "U 5f": {"electrons_per_atom": 3.0, "centre_eV": -0.56, "lower_mark_eV": -1.8, "upper_mark_eV": -0.1}, "Pu 6d": {"electrons_per_atom": 2.1, "centre_eV": null, "lower_mark_eV": null, "upper_mark_eV": -1.8}, "Pu 5f": {"electrons_per_atom": 5.3, "centre_eV": -1.13, "lower_mark_eV": -2.1, "upper_mark_eV": -0.7}, "Te 5s": {"electrons_per_atom": 1.7, "centre_eV": -10.65, "lower_mark_eV": -11.2, "upper_mark_eV": -9.9}, "Te 5p": {"electrons_per_atom": 4.5, "centre_eV": -2.28, "lower_mark_eV": -3.4, "upper_mark_eV": -1.4}}, "shares_within_0.3_eV_of_the_valence_band_top_percent": {"U 5f": 82, "Te 5p": 8, "Pu 5f": 4, "U 6d": 3, "Pu 6d": 1, "the rest": 1}, "shares_within_0.3_eV_of_the_conduction_band_bottom_percent": {"Pu 5f": 52, "U 5f": 30, "Te 5p": 9, "U 6d": 4, "Pu 6d": 3, "the rest": 1}, "shares_of_the_highest_filled_state_percent": {"U 5f": 80, "Te 5p": 8, "U 6d": 4, "Pu 5f": 4, "Pu 6d": 3, "Te 5s": 1, "the rest": 1}, "shares_of_the_lowest_empty_state_percent": {"U 5f": 74, "Pu 6d": 10, "Te 5p": 9, "U 6d": 5, "Te 5s": 1, "the rest": 2}}, "ground_state": {"method": "r²SCAN+rVV10", "program": "our DFT code", "energy_above_hull_meV_per_atom": 26, "magnetic_order": "antiferromagnetic"}, "notes_on_the_results": {"notes": ["Part of U 6d lies far down, among the s bands, which pull its lower mark down to −10.5 eV, and can pull its centre too, which comes out at −3.40 eV, so neither is given as a value.", "Part of Pu 6d lies far down, among the s bands, which pull its lower mark down to −10.7 eV, and can pull its centre too, which comes out at −3.73 eV, so neither is given as a value.", "The highest energy at which Rb 4p holds most of the states is −11.65 eV, and the next band begins 0.20 eV above that.", "The remaining notes are on the crystal's structure and ground state.", "Relaxing the crystal in its magnetic order failed or led to another order, so its structure is not its own minimum.", "The ground state's band edges weren't searched for again with spin–orbit coupling, so its gap with that may be too wide.", "In r²SCAN+rVV10, a gap as narrow as this crystal's is often half the real one, or less."]}, "run_times": {"this_property": ["Our DFT code, r²SCAN+rVV10 single point with density of states (22 atoms, 75 k-points, 324-point k-mesh for the density of states, spin-polarised): 20 min on 16 vCPUs (AMD EPYC)."]}}